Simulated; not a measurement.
{"fragment": "Al(C2H5)I2", "formula": "AlC2H5I2", "face": "η₂-CuAl(001)", "about": "Part of a network of reactions for the thermal atomic layer deposition of CuAl on itself. The slab was cut from the crystal at rev-vdW-DF2's lattice (a = 12.064, b = 4.085, c = 6.914 Å), and is 11.3 Å thick, with its lowest 70% of atoms held and Al and Cu outermost. That cell is monoclinic, with β = 124.9°. In rev-vdW-DF2 it had the lowest surface energy of 43 endings of 6 low-index faces that aren't polar, each in its smallest cell, at chemical potentials midway between those of the film's equilibria with its two neighbouring solids. In rev-vdW-DF2's tests of this slab with Cl, CO and an adatom, a finer k-mesh than the energies' moved an energy of adsorption by up to 0.02 eV (1.6%), a wider cell (where the site was the same) by 0.01 eV (1.1%), and more held layers by 0.05 eV (3.6%), where the percentages are of those energies' mean size. The film is taken to be this form of the crystal, though it may grow in another, or be amorphous.", "method": "Plane-wave PAW DFT. rev-vdW-DF2 made the structures and vibrations, from starts that learned potentials proposed, and r²SCAN+rVV10, optB88-vdW and RPBE are single points on those structures. optB88-vdW is close kin to rev-vdW-DF2, so their agreement shows little, and RPBE has no dispersion, so it binds large fragments too weakly. A star marks what is adsorbed. Each fragment is alone in its cell on a clean face, where a film that grows is crowded and rough. Energies are electronic, with no zero-point energy unless they say so. The slab is Al60Cu55, with its lowest 80 atoms held, in a cell of 1.23 nm² by 30 Å, with a dipole correction. Its k-mesh is 2×2 shifted for structures and 3×3 shifted for energies, which are extrapolated from a Gaussian smearing of 0.2 eV. Each energy had a search for lower electronic states. rev-vdW-DF2's also tested for a magnet, and the other methods have spin only where it found one. Free molecules and solids were relaxed in rev-vdW-DF2 too, in cells and meshes of their own, and each method has one cutoff for them and the slab. Atoms count as bonded within 1.22 times the sum of their covalent radii plus 0.1 Å, and hollows of different stacking aren't told apart. Wavenumbers are with the slab held still, so by the reduced mass the stretch of a bond to one of its atoms is too low, by up to about half where that atom is much the lighter.", "search": "The learned potential PET-MAD relaxed 112 starts, which were made by docking it at random sites. It then tried 96 changes to the lowest. Another learned potential relaxed 144 more starts. DFT relaxed 5 of the proposed structures.", "known_errors": ["Against 9 binding energies of H, O and small molecules on Ru, Rh and Ir, derived from measurements, the mean absolute error was 0.33 eV (29% of the mean size) in rev-vdW-DF2, 0.49 (43%) in r²SCAN+rVV10, 0.33 (29%) in optB88-vdW and 0.29 (25%) in RPBE. In rev-vdW-DF2, all of them were too strong. RPBE's error is mostly that of NH₃ and two alkanes, which it binds too weakly or not at all. In rev-vdW-DF2, 7 differences between them of over 0.2 eV (0.61 on average) were 25% off, and 100% had the right sign. So rev-vdW-DF2 missed our pass mark (0.2 eV and 25%, with differences under 50% off and 85% right in sign). Trends between faces are barely tested. No measured case had a halogen, a precursor or a large ligand, or was on Mo or a compound.", "In all 26 whole reactions that were checked against tabulated enthalpies (of metal halides, carbonyls and RuO₄), all four methods put the way from the gaseous precursor to the film too far uphill, by a mean 1.6 to 1.9 eV a molecule (47% to 57% of the mean size). Their spread doesn't show this error, and how it's shared among the steps is unknown.", "A random 75 early fragments were searched again, about three times as hard and from another seed. In rev-vdW-DF2 that found a state over 0.1 eV lower (3% of a mean formation energy) in 6 of them, by at most 0.8 eV. The larger ones among them had had about 50 to 65 starts on PET-MAD, where later ones have 112."], "first_starts_that_became_something_else_on_PET-MAD": {"Al(C2H5)I* + I*": 9, "AlI2* + C2H5*": 2}, "adsorption_energy_eV": {"reaction": "Al(C2H5)I2(g) → Al(C2H5)I2*", "rev-vdW-DF2": -2.33, "r²SCAN+rVV10": -2.43, "optB88-vdW": -2.42, "RPBE": -1.28, "range": "1.15 eV, 54% of their mean size (0.10 eV without RPBE)", "signs": "agree"}, "formation_energy_eV": {"reaction": "Al(solid) + 2 CH4(g) + 2 HI(g) → Al(C2H5)I2* + 2.5 H2(g)", "rev-vdW-DF2": -2.86, "r²SCAN+rVV10": -2.9, "optB88-vdW": -3.18, "RPBE": -1.6, "range": "1.58 eV, 60% of their mean size (0.32 eV without RPBE)", "signs": "agree"}, "desorption": {"about": "Whole, by detailed balance with an ideal gas, assuming that every collision sticks with no barrier, on 15 sites a nm². It may react sooner. The adsorbate's atoms vibrate harmonically on a rigid slab, with imaginary modes and those under 50 cm⁻¹ raised to that, which understates the entropy of what is loosely bound.", "°C": [200, 300, 400], "rev-vdW-DF2_zero_point_change_on_adsorbing_eV": 0.01, "free_energy_of_adsorption_at_10_Pa_eV": {"rev-vdW-DF2": [-0.92, -0.64, -0.36], "r²SCAN+rVV10": [-1.03, -0.75, -0.47], "optB88-vdW": [-1.01, -0.73, -0.45], "RPBE": [0.13, 0.41, 0.68]}, "log10_rate_constant_per_s": {"rev-vdW-DF2": [-6.1, -2.0, 0.9], "r²SCAN+rVV10": [-7.3, -2.9, 0.1], "optB88-vdW": [-7.1, -2.8, 0.2], "RPBE": [5.0, 7.2, 8.7], "range": [12.3, 10.1, 8.6], "range_without_RPBE": [1.2, 0.9, 0.8]}}, "in_rev-vdW-DF2": {"bonded": "Al to 1 Cu; I to 1 Al (×2)", "bonds_to_the_slab_Å": {"Al1–Cu(s)": [2.37], "I9–Al(s)": [2.76], "I10–Al(s)": [2.76]}, "own_bonds_Å": {"Al1–C2": 1.98, "C2–C5": 1.53, "Al1–I9": 2.77, "Al1–I10": 2.77}, "bader_charge_e": -0.31, "bader_charges_e": {"Al1": 1.86, "C2": -0.65, "C5": 0.04, "I9": -0.74, "I10": -0.74}, "work_function_eV": {"clean": 4.09, "with_it": 4.31}, "d_band_centre_of_the_bonded_atoms_when_clean_eV": -3.45, "largest_move_of_a_slab_atom_Å": 0.32, "wavenumbers_cm-1": "24 32 35 55 60 73 85 91 96 149 191 194 235 316 574 594 898 928 993 1160 1209 1364 1386 1446 1453 2896 2927 2935 2980 2995", "poses_and_their_eV_above_it_on_the_structures_mesh": [["Al to 1 Cu; I to 1 Al (×2)", 0.0], ["Al to 2 Al and 1 Cu; I to 1 Al (×2)", 0.01], ["Al to 1 Al; I to 1 Al (×2)", 0.07], ["Al to 1 Al and 1 Cu; I to 1 Al (×2)", 0.31]], "structure_Å": "Al1 0.00 0.00 2.32; C2 0.65 1.09 3.83; H3 0.24 2.11 3.68; H4 1.74 1.19 3.69; C5 0.33 0.59 5.24; H6 0.75 -0.41 5.42; H7 -0.76 0.52 5.41; H8 0.73 1.26 6.02; I9 0.88 -2.58 2.78; I10 -2.69 -0.48 2.78; Cu(s) 0.18 0.31 -0.03; Al(s) 1.17 -2.00 0.09; Al(s) -2.32 0.06 0.09"}, "run_times": ["a search for a fragment's poses with the learned potential PET-MAD (125 atoms): 1,185 s on 16 vCPUs (Intel Xeon).", "relaxations with a learned potential, and not DFT (125 atoms): 30 s on one shared H100.", "rev-vdW-DF2 relaxation of a slab, 6 runs (115 to 125 atoms): 109 to 595 s each on 16 vCPUs (AMD EPYC, Intel Xeon).", "rev-vdW-DF2 single point on a slab, with a search for lower electronic states, 4 runs (115 to 125 atoms): 36 to 556 s each on 16 vCPUs (AMD EPYC).", "r²SCAN+rVV10 single point on a slab, with a search for lower electronic states, 2 runs (115 to 125 atoms): 228 to 280 s each on 16 vCPUs (AMD EPYC).", "optB88-vdW single point on a slab, with a search for lower electronic states, 2 runs (115 to 125 atoms): 76 to 135 s each on 16 vCPUs (AMD EPYC, Intel Xeon).", "RPBE single point on a slab, with a search for lower electronic states, 2 runs (115 to 125 atoms): 85 to 148 s each on 16 vCPUs (AMD EPYC, Intel Xeon).", "rev-vdW-DF2 force constants of an adsorbate by finite differences in the DFT code, 2 runs (125 atoms): 2,008 to 2,094 s each on 16 vCPUs (Intel Xeon)."]}